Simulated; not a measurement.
{"formula": "FrYTe2", "space_group": "R-3m", "property": "refractive index and optical absorption", "method": {"name": "r²SCAN with spin–orbit coupling, by independent particles, with the shift that would give HSE06's gap without the coupling, and without excitons, local fields or phonons", "program": "dft", "known_error": "In our tests it missed 15 measured gaps of compounds of Tl, Pb or Bi by 0.4 eV on average, mostly too low, and eight refractive indices were 4% too high."}, "notes": ["Each transition is smeared by 0.1 eV, which limits how well an onset is placed.", "The onsets share the error of HSE06's gap. In our tests on 150 semiconductors to which it gave 1 to 4 eV, HSE06 missed the measured gap by 0.3 eV on average, and was up to about 1 eV too narrow in ionic ones.", "The remaining notes are on the crystal's structure and ground state.", "Nearly all the compounds of Fr from which the hull is built are copies of like elements' compounds, so a missing competing phase is likelier than usual.", "The gap in r²SCAN+rVV10 is typically 20 to 30% too narrow, by our tests.", "With spin–orbit coupling a gap in r²SCAN+rVV10 is usually too narrow, so it needn't be nearer the real one than the gap without."], "structure": {"cell": {"a": 4.51, "c": 27.083}, "sites": [["Fr", "3a", 0, 0, 0], ["Y", "3b", 0, 0, 0.5], ["Te", "6c", 0, 0, 0.2292]], "relaxed_in": "r²SCAN+rVV10", "starting_structure": "a guess, made by putting other elements into another crystal's structure, with its cell estimated from like compounds, by learned potentials and a fit to DFT's volumes"}, "values": {"refractive_index_at_long_wavelengths": 2.49, "electronic_permittivity": 6.22, "refractive_index_at_589_nm": 2.85, "refractive_index_at_589_nm_by_polarisation": {"across c": 2.89, "along c": 2.77}, "birefringence_at_long_wavelengths": 0.069, "birefringence_at_589_nm": 0.115, "abbe_number": null, "onset_of_direct_absorption_at_1_per_μm_eV": 2.39, "onset_above_band_gap_eV": 0.74, "onset_of_direct_absorption_at_10_per_μm_eV": 2.6, "direct_absorption_at_589_nm_per_μm": 0, "efficiency_of_an_ideal_solar_cell_0.5_μm_thick_by_direct_absorption_percent": 10.2}, "ground_state": {"method": "r²SCAN+rVV10", "program": "dft", "energy_above_hull_meV_per_atom": 0, "magnetic_order": "none"}, "notes_on_the_results": {"notes": ["Every transition is moved up by 0.31 eV, which without the coupling would make the least direct gap 2.40 eV, as in HSE06. The coupling narrows r²SCAN's least direct gap by 0.28 eV, to 1.82 eV, which the shift makes 2.13 eV. It narrows r²SCAN's band gap by 0.28 eV, and the same change turns the 1.94 eV in HSE06 into 1.66 eV.", "Some polarisation reaches 1 per μm at 2.28 eV, and at 2.45 eV all of them do, a spread of 0.16 eV. By axis, it is first reached at 2.45 eV across c and 2.28 eV along c.", "Up to 9 eV, the mean ε₂, smoothed by 0.1 eV, has peaks of 6.9 at 3.2 eV and 7.2 at 5.0 eV.", "The mean index rises by 0.6183 from 656 to 486 nm, for an Abbe number of 3.0, which doesn't count, since the crystal absorbs at or near those wavelengths.", "Sunlight (AM1.5G) offers 23.9 mA/cm² above the band gap of 1.66 eV, of which a film 500 nm thick on a mirror, with no reflection at its front, absorbs 8.4 by direct transitions. With only the radiative loss of a perfect absorber with that gap, a film's efficiency would be 10.2%. With so indirect a gap a real film also absorbs with a phonon's help, as silicon does, and could be far more efficient.", "Without the coupling, by the same functional and shift, absorption would reach 1 per μm at 2.65 eV, which is 0.71 eV above its band gap of 1.94 eV; the index at 589 nm would be 2.79; a film's efficiency would be 7.1%."]}, "run_times": {"this_property": ["r²SCAN single point, 2 runs (4 atoms): 6 s (50 k-points) and 8 s (256 k-points) on 4 vCPUs (Intel Xeon).", "r²SCAN single point with band energies, 2 runs (4 atoms, 50 k-points): 6 s (bands at 13 k-points) and 14 s (bands at 48 k-points) on 4 vCPUs (Intel Xeon).", "HSE06 single point with band energies (4 atoms, 50 k-points, bands at 2 k-points): 11 s on 16 vCPUs (Intel Xeon).", "r²SCAN+SOC single point with band energies (4 atoms, 50 k-points, with a search for the band edges over many further k-points): 38 s on 16 vCPUs (Intel Xeon).", "r²SCAN+SOC single point with independent-particle optics (4 atoms, 100 k-points, 12,500-point k-mesh for the optics, 66 empty bands): 47 min on 16 vCPUs (Intel Xeon).", "r²SCAN single point with independent-particle optics (4 atoms, 100 k-points, 12,500-point k-mesh for the optics, 33 empty bands): 1.7 min on 16 vCPUs (Intel Xeon).", "r²SCAN single point with independent-particle optics (4 atoms, 100 k-points, 33 empty bands, k·p interpolation between the k-points): 4.8 min on 4 vCPUs (Intel Xeon).", "Together these used 13 vCPU-hours."]}}